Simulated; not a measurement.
{"material": "amorphous Hf₄₈Sc₂₃Al₁₉La₁₀ oxide", "nominal_atomic_percent": {"Al": 6.93, "Hf": 17.52, "La": 3.65, "O": 63.5, "Sc": 8.39}, "how_its_cells_were_made": "The learned potential PET-MAD-S 1.6 cooled 6 melts of about 100 atoms (starting temperature 3700 to 4500 K) at 81 to 99 K/ps, with its pressure corrected to DFT's, to 45% of their starting temperature, and then to 300 K in a few ps. VASP, in r²SCAN+rVV10 without spin, then relaxed each glass's atoms and volume at 0 K. Springs kept the hot anions from pairing. So fast a quench leaves more disorder than a real glass has, and the composition may really crystallise or unmix.", "cell": "Number 5 of 6. One cell's values scatter about the glass's.", "atoms_in_the_cell": {"Al": 7, "Hf": 17, "La": 4, "O": 64, "Sc": 9}, "structure": {"method": "A learned potential's quench, last relaxed in r²SCAN+rVV10 by our DFT code.", "cubic_cell_side_angstrom": 10.73, "positions_angstrom": {"Al": [[1.54, 10.4, 5.79], [6.25, 10.3, 6.62], [10.07, 4.75, 0.13], [7.52, 3.02, 10.07], [0.93, 10.04, 8.55], [6.02, 9.42, 9.58], [5.44, 4.01, 7.58]], "Hf": [[7.03, 7.53, 4.12], [2.9, 10.02, 0.92], [5.95, 2.48, 4.99], [7.85, 8.68, 1.25], [0.7, 2.87, 5.45], [4.69, 9.95, 3.96], [4.34, 7.2, 1.19], [1.88, 4.16, 8.81], [0.27, 0.55, 2.65], [10.05, 6.07, 3.21], [4.57, 4.18, 10.57], [6.18, 4.93, 2.76], [9.34, 7.75, 9.05], [9.63, 8.44, 6.03], [4.05, 5.24, 5.31], [1.11, 5.94, 6.07], [8.04, 10.73, 3.9]], "La": [[3.16, 7.88, 8.72], [3.66, 1.22, 7.69], [8.86, 4.6, 6.9], [2.73, 3.27, 2.36]], "O": [[9.43, 9.13, 10.63], [7.32, 7.97, 10.1], [8.91, 10.35, 2.07], [8.51, 4.42, 10.25], [10.66, 10.06, 6.86], [3.93, 3.74, 8.64], [6.27, 3.89, 9.17], [7.56, 2.07, 0.88], [0.19, 7.37, 4.78], [6.43, 4.43, 0.88], [6.6, 9.26, 2.96], [10.14, 1.66, 1.04], [1.91, 1.15, 1.37], [2.57, 4.2, 0.09], [6.89, 3.38, 6.54], [10.23, 6.4, 10.36], [10.29, 6.9, 7.24], [10.04, 4.49, 1.89], [0.47, 10.09, 4.34], [5.98, 8.84, 5.56], [2.21, 10.56, 9.85], [9.33, 1.51, 3.67], [5.25, 5.68, 6.93], [1.06, 6.73, 2.4], [4.62, 2.39, 0.78], [5.84, 0.02, 8.28], [5.42, 6.29, 4.21], [4.16, 0.21, 2.3], [5.06, 0.61, 5.66], [4.45, 3.23, 6.26], [2.54, 7.85, 0.34], [7.87, 6.23, 8.42], [1.18, 9.48, 1.92], [8.33, 8.89, 7.61], [8.2, 1.73, 9.08], [10.32, 4.81, 4.88], [8.62, 8.88, 4.41], [2.91, 9.72, 4.79], [0.29, 3.63, 9.97], [4.19, 5.31, 1.85], [2.32, 5.94, 7.77], [0.61, 8.43, 9.16], [7.95, 5.86, 3.37], [9.75, 2.33, 6.42], [2.2, 4.33, 5.05], [4.88, 6.22, 10.13], [4.74, 3.75, 3.85], [1.87, 2.2, 8.61], [7.71, 0.38, 5.96], [7.24, 3.37, 3.56], [3.77, 8.42, 2.73], [6.92, 10.37, 0.17], [6.29, 0.95, 3.49], [8.0, 6.87, 5.79], [0.59, 4.22, 7.16], [5.37, 8.33, 8.28], [4.64, 9.17, 0.02], [0.99, 2.28, 3.52], [9.33, 7.56, 1.99], [2.76, 6.83, 5.18], [10.43, 0.47, 9.19], [6.39, 7.05, 1.66], [1.88, 1.39, 5.99], [2.33, 9.86, 7.38]], "Sc": [[1.83, 8.24, 3.7], [0.44, 7.9, 0.74], [9.12, 0.87, 7.49], [6.97, 5.93, 10.26], [8.86, 0.48, 10.68], [0.95, 1.68, 10.31], [6.59, 7.26, 7.22], [8.81, 2.86, 2.31], [5.87, 0.99, 1.41]]}}, "density": {"method": "The volume that VASP's r²SCAN+rVV10 gave after the learned potential's quench.", "known_error": "It was 4% from the measured density (root mean square) in 45 oxide glasses and dense films.", "g_per_cm3": 7.0}, "thermal_conductivity": {"method": "Calculated by the harmonic theory of Allen and Feldman, in r²SCAN+rVV10 without spin, by our plane-wave PAW DFT code. That relaxed the cell's atoms again at its volume, to 0.003 eV/Å, and found its force constants by perturbation theory, at 500 eV and Γ. They were interpolated to 4×4×4 wavevectors, with the long-ranged forces of the Born charges. A mode's diffusivity sums its couplings to the others by the heat flux, and we gave that sum's delta function a Gaussian's standard deviation of 1.2 meV, which is four spacings of the lower half of the modes. The modes have Bose–Einstein statistics, and the structure is frozen at every temperature. Anharmonicity, the long free paths of sound waves, any electrons' heat and a film's interfaces are left out.", "known_error": "It usually reads low, and it failed its check on films. For about 55 bulk oxide glasses at room temperature, it gave a median 0.8 of the measured value, and 0.65 to 1.1 for eight in ten. About a quarter of those were measured as diffusivities, which we multiplied by our own heat capacities. For 19 oxide and nitride films the median was 0.8 too, but that range was 0.5 to 1.6, and it predicted the changes between one laboratory's films no better than assuming none. In–Zn and In–Ga–Zn oxides read 0.45 to 0.75, and no oxide of Hf or Zr could be checked. Other temperatures are nearly unchecked, and the cold values can be much lower still, as Si₃N₄'s was at 100 K.", "cautions": ["Some of these results are doubtful; see the notes after them."], "at_300_k_w_per_m_k": 0.948, "along_x_y_and_z_at_300_k_w_per_m_k": [0.914, 0.958, 0.973], "by_temperature_w_per_m_k": {"100 K": 0.435, "150 K": 0.626, "200 K": 0.77, "250 K": 0.874, "300 K": 0.948, "400 K": 1.04, "500 K": 1.09, "600 K": 1.12}, "notes_on_the_results": {"cautions": ["In this cell, some interpolated modes away from Γ are imaginary, and are left out."]}}, "dielectric_response": {"method": "Perturbation theory in r²SCAN+rVV10 by our DFT code, on a shifted 2×2×2 mesh, with the ions' part from the harmonic modes at Γ. One soft mode can dominate that part in a cell.", "known_error": "These weren't themselves checked against measurements. In 356 oxide cells both constants were a median 2% above those of a method in VASP, whose static constant erred by about 25% against measured oxides. That one was 1.6 to 1.8 times too high for five of nine films with much La or Zr, and only 0.4 to 0.6 of the four highest measured constants, those of Nb₂O₅, SrTa₂O₆, LaLuO₃ and a bismuth borate.", "electronic_dielectric_constant": 4.14, "static_dielectric_constant": 20.8, "mean_born_charges_e": {"Al": 2.96, "Hf": 4.8, "La": 4.33, "O": -2.4, "Sc": 3.74}}, "run_times": ["r²SCAN+rVV10 relaxation, perturbation theory with a field and Allen–Feldman sums in our DFT code (101 atoms): 826 s on 16 vCPUs (AMD EPYC)."]}